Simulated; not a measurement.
{"series": "C on N's site in β-Si3N4, at each charge, as a scatterer of heat", "what_changes": "the charge", "about": "These values are gathered from the members' own records, and the series may have further members that aren't given here. A pair of members is compared in the methods that have both. The methods disagree on it if two put it in opposite orders, each by more than any stated margin, and it's otherwise too close to tell if one is within that margin. Signs are counted likewise. A percentage is null where the mean size is within the margin. Agreement between methods doesn't show that they're right.", "quantities": [{"quantity": "the thermal resistivity that 1e20 defects per cm³ add at 300 K, in m K/kW", "methods_and_checks": ["Each value is from VASP's force constants in that method, our T-matrix for one defect, and phono3py's Boltzmann equation, with our own sum over the three lowest branches. HSE06 and PBEsol take part of their force constants from r²SCAN, so the three aren't independent. Scattering by free carriers is left out, and for dopants that give them the measured added resistivity is typically four times r²SCAN's. For other impurities r²SCAN's is typically off by a factor of 1.6, either way. Both missed our pass mark of 1.5. Defects nearly always lower the conductivity, so the tally of signs says little here."], "members": [{"member": "a charge of +1", "note": "It's at 2c (0.3333, 0.6667, 0.25). In r²SCAN the guest has moved 0.6 Å off the site of the N that it replaces, so it isn't a plain substitution. Our conductivity of pure β-Si3N4 is 1.5 to 2 times the measured one.", "r²SCAN": 2.09, "HSE06": 2.17, "PBEsol": 2.69}, {"member": "a charge of 0", "note": "It's at 2c (0.3333, 0.6667, 0.25). Our conductivity of pure β-Si3N4 is 1.5 to 2 times the measured one.", "r²SCAN": 0.658, "HSE06": 0.707, "PBEsol": 0.919}, {"member": "a charge of −1", "note": "It's at 2c (0.3333, 0.6667, 0.25). Our conductivity of pure β-Si3N4 is 1.5 to 2 times the measured one.", "r²SCAN": 0.632, "HSE06": 0.669, "PBEsol": 0.867}], "agreement": {"all methods": {"on_each_member's_sign": {"agree": 3, "disagree": 0}, "on_each_pair's_order": {"agree": 3, "disagree": 0}}, "HSE06 against r²SCAN": {"on_each_member's_sign": {"agree": 3, "disagree": 0}, "on_each_pair's_order": {"agree": 3, "disagree": 0}, "mean_difference": 0.0553, "mean_absolute_difference_as_percent_of_the_mean_size": 4.9, "mean_absolute_difference_in_changes_between_members_as_percent_of_their_mean_size": 2.9}, "PBEsol against r²SCAN": {"on_each_member's_sign": {"agree": 3, "disagree": 0}, "on_each_pair's_order": {"agree": 3, "disagree": 0}, "mean_difference": 0.365, "mean_absolute_difference_as_percent_of_the_mean_size": 32.4, "mean_absolute_difference_in_changes_between_members_as_percent_of_their_mean_size": 25.0}}}, {"quantity": "the fall in the conductivity, as a mean over directions, at 300 K with 1e20 defects per cm³, in per cent", "methods_and_checks": ["Each value is from VASP's force constants in that method, our T-matrix for one defect, and phono3py's Boltzmann equation, with our own sum over the three lowest branches. HSE06 and PBEsol take part of their force constants from r²SCAN, so the three aren't independent. Scattering by free carriers is left out, and for dopants that give them the measured added resistivity is typically four times r²SCAN's. For other impurities r²SCAN's is typically off by a factor of 1.6, either way. Both missed our pass mark of 1.5. Defects nearly always lower the conductivity, so the tally of signs says little here."], "members": [{"member": "a charge of +1", "note": "It's at 2c (0.3333, 0.6667, 0.25). In r²SCAN the guest has moved 0.6 Å off the site of the N that it replaces, so it isn't a plain substitution. Our conductivity of pure β-Si3N4 is 1.5 to 2 times the measured one.", "r²SCAN": 30.3, "HSE06": 31.1, "PBEsol": 30.7}, {"member": "a charge of 0", "note": "It's at 2c (0.3333, 0.6667, 0.25). Our conductivity of pure β-Si3N4 is 1.5 to 2 times the measured one.", "r²SCAN": 12.0, "HSE06": 12.8, "PBEsol": 13.1}, {"member": "a charge of −1", "note": "It's at 2c (0.3333, 0.6667, 0.25). Our conductivity of pure β-Si3N4 is 1.5 to 2 times the measured one.", "r²SCAN": 11.6, "HSE06": 12.2, "PBEsol": 12.5}], "agreement": {"margin": 1.0, "all methods": {"on_each_member's_sign": {"agree": 3, "disagree": 0}, "on_each_pair's_order": {"agree": 2, "disagree": 0, "too_close_to_tell": 1}}, "HSE06 against r²SCAN": {"on_each_member's_sign": {"agree": 3, "disagree": 0}, "on_each_pair's_order": {"agree": 2, "disagree": 0, "too_close_to_tell": 1}, "mean_difference": 0.733, "mean_absolute_difference_as_percent_of_the_mean_size": 4.1, "mean_absolute_difference_in_changes_between_members_as_percent_of_their_mean_size": 1.1}, "PBEsol against r²SCAN": {"on_each_member's_sign": {"agree": 3, "disagree": 0}, "on_each_pair's_order": {"agree": 2, "disagree": 0, "too_close_to_tell": 1}, "mean_difference": 0.8, "mean_absolute_difference_as_percent_of_the_mean_size": 4.5, "mean_absolute_difference_in_changes_between_members_as_percent_of_their_mean_size": 3.7}}}, {"quantity": "the guest's mean stiffness against being moved alone, as a change in per cent from that of the atom that it replaces", "methods_and_checks": ["Each value is from VASP's force constants in that method, our T-matrix for one defect, and phono3py's Boltzmann equation, with our own sum over the three lowest branches. HSE06 and PBEsol take part of their force constants from r²SCAN, so the three aren't independent. Scattering by free carriers is left out, and for dopants that give them the measured added resistivity is typically four times r²SCAN's. For other impurities r²SCAN's is typically off by a factor of 1.6, either way. Both missed our pass mark of 1.5."], "members": [{"member": "a charge of +1", "note": "It's at 2c (0.3333, 0.6667, 0.25). In r²SCAN the guest has moved 0.6 Å off the site of the N that it replaces, so it isn't a plain substitution. Our conductivity of pure β-Si3N4 is 1.5 to 2 times the measured one.", "r²SCAN": -20.0, "HSE06": -17.0, "PBEsol": -17.0}, {"member": "a charge of 0", "note": "It's at 2c (0.3333, 0.6667, 0.25). Our conductivity of pure β-Si3N4 is 1.5 to 2 times the measured one.", "r²SCAN": -8.0, "HSE06": -9.0, "PBEsol": -8.0}, {"member": "a charge of −1", "note": "It's at 2c (0.3333, 0.6667, 0.25). Our conductivity of pure β-Si3N4 is 1.5 to 2 times the measured one.", "r²SCAN": 14.0, "HSE06": 13.0, "PBEsol": 14.0}], "agreement": {"margin": 2.0, "all methods": {"on_each_member's_sign": {"agree": 3, "disagree": 0}, "on_each_pair's_order": {"agree": 3, "disagree": 0}}, "HSE06 against r²SCAN": {"on_each_member's_sign": {"agree": 3, "disagree": 0}, "on_each_pair's_order": {"agree": 3, "disagree": 0}, "mean_difference": 0.333, "mean_absolute_difference_as_percent_of_the_mean_size": 11.9, "mean_absolute_difference_in_changes_between_members_as_percent_of_their_mean_size": 11.8}, "PBEsol against r²SCAN": {"on_each_member's_sign": {"agree": 3, "disagree": 0}, "on_each_pair's_order": {"agree": 3, "disagree": 0}, "mean_difference": 1.0, "mean_absolute_difference_as_percent_of_the_mean_size": 7.1, "mean_absolute_difference_in_changes_between_members_as_percent_of_their_mean_size": 8.8}}}]}